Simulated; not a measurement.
{"stack_from_the_bottom_up": "Ru(0001) | Mo(001)", "subject": "The electrical resistance and the adhesion of a clean, sharp join of two conductors, as at the floor of a via in a chip's wiring.", "series": ["Sharp joins of Mo and Ru (what changes is their faces or their orientation, and with those the strains of the match)", "Sharp joins with Ru(0001) (what changes is the other conductor, and with it the match of the lattices)", "Sharp joins with Mo(001) (what changes is the other conductor, and with it the match of the lattices)"], "method": {"structure": "Plane-wave PAW r²SCAN in our DFT code, at 0 K, with a smooth cutoff centred on 450 eV and no spin–orbit coupling. The slab has 43 atoms and 31 Å², with vacuum beyond it and a dipole correction. Its crystals share one plane lattice, at which each bulk was relaxed along the normal. Each lead's outer planes keep that bulk's spacing, and the upper ones move as one block. The rest was relaxed with 28 k-points in the plane and 0.2 eV of Gaussian smearing, without spin.", "search": "The learned potentials PET-MAD-XS and PET-MAD proposed forms, in 855 relaxations and short anneals. Those varied each crystal's translation and twin, and the number of each lead's atoms at its face (by whole formula units), which come from or go to its bulk. The first, independent searches ended 0.00 and 0.12 J/m² over PET-MAD's lowest, and others went on from their forms, so a lower one may well exist. r²SCAN relaxed 6 forms, and the lowest that kept both leads' crystals whole is given. The faces, their terminations and orientation, and the repeat were chosen, and not searched. Each material's atoms were kept near their own face, so deeper mixing and reaction weren't tried.", "resistance": "Landauer transmission at zero bias between two semi-infinite perfect crystals, from plane-wave PAW DFT in our DFT code, in r²SCAN, PBEsol and LAK (the meta-GGA of Lebeda, Aschebrock and Kümmel), all on one structure. The junction's potential comes from a slab of 89 atoms, with about 15 Å or more of each crystal, k-points that span 38 Å or more, a Gaussian smearing of 0.1 eV and no search for lower electronic states. Each crystal's potential comes from a bulk run of its own. The plane waves fade out smoothly around 450 eV in r²SCAN, 360 eV in PBEsol and 570 eV in LAK. The conductance per area, G, is averaged over the electrons' energies at 300 K, with the atoms at rest, and is summed over 156 inequivalent k-points in r²SCAN, on a fixed mesh of 22×14. With G₁ and G₂ the perfect crystals' ballistic conductances, the specific resistance is 1/G − (1/G₁ + 1/G₂)/2, a formula that takes the arriving electrons' directions to be randomised. 1 fΩ m² is 10⁻¹⁵ Ω m².", "adhesion": "The work of adhesion parts two materials. A bare lead is left with a perfect, pure face, for which any atoms come from or go to its bulk. Each half keeps the stack's plane lattice, and was shaken and relaxed by r²SCAN, with no search for reconstructions. The energies are single points with 58 k-points and 0.15 eV of smearing, extrapolated to none, each with a search for lower electronic states, which tries other magnetic orders in r²SCAN only. PBEsol and RPBE use r²SCAN's structures, scaled evenly to their own mean volume of the two leads."}, "checks_and_errors": {"resistance": "This method missed its lab check. On sharp joins of 27 pairs of elemental metals, the main method differed from the resistances measured in cold, mostly sputtered multilayers by a factor of 1.8 on average, with 16 too high, and several off by over threefold. A magnet counted by a quarter of the sum of its two spins' resistances. Without the 4 pairs that mix most in those samples the mean factor was 1.6. Where two pairs' measurements differ by over 75%, it ordered them rightly 83% of the time. Through a layer of h-BN it was many orders of magnitude under the one measurement, whose transferred sheet may not have been in clean contact. We found no usable measurement for a conducting liner, a residue or a compound's join. As a second code, SIESTA with TBtrans repeated 88 of our smaller junctions in PBEsol, on the same structures and by the same formula. Of those, 53 had a liner or residue, and 81 were drawn at random. It gave no result on 2 more. It hadn't finished 2 more. Our DFT code's whole resistance differed from SIESTA's by a median 1.9%, and by at most 17%.", "adhesion": "Works of adhesion missed our lab check, on 12 similar pairs, nearly all with Cu. Clean cells at 0 K differed from the measurements, most of which were made hot, by 99% of their size on average (10 too high).", "our_tests_of_these_stacks": "In 12 stacks, longer leads with refined k-points moved the resistance by under 4%, but by 9% through graphene. In eight, denser k-points moved the work by under 1%. Relaxing 4 Å more of each lead moved the work by up to 3%, and the resistance by up to 4% in six joins and by 5, 9 and 21% through three crystalline films. In 12 joins drawn at random, a search of twice the effort from another seed found a form over 0.01 J/m² lower once, by 0.02 J/m². Another orientation can change both values far more.", "limits": "A real join is often rough, mixed or contaminated. A small repeat has no widely spaced misfit dislocations, and fixes the crystals' orientation and strain."}, "layers_in_r²SCAN": {"lower Ru": {"crystal": "hcp", "surface_cells": 5, "principal_strains_in_the_plane_percent": [-0.6, -2.4], "strain_along_the_normal_percent": 0.8}, "upper Mo": {"crystal": "bcc", "surface_cells": 3, "principal_strains_in_the_plane_percent": [2.6, 0.6], "strain_along_the_normal_percent": -1.0, "least_angle_between_its_closest_rows_and_those_of_the_crystal_below_deg": 14}, "atoms_added_to_the_lower_and_the_upper_lead's_perfect_face": [-2, -1]}, "resistance": {"by_method": {"r²SCAN": {"specific_resistance_fOhm_m2": 1.07, "conductance_per_fOhm_m2": 0.5656, "perfect_crystal's_ballistic_conductance_per_fOhm_m2": {"lower Ru": 1.72, "upper Mo": 1.23}, "percent_of_channels_reflected": {"lower Ru": 67.1, "upper Mo": 53.8}, "percent_that_must_reflect_for_want_of_a_channel_at_the_same_wavevector_of_this_cell": {"lower Ru": 30.0, "upper Mo": 2.0}, "change_in_the_resistance_on_every_other_k_point_percent": 0.9}, "PBEsol": {"specific_resistance_fOhm_m2": 1.01, "conductance_per_fOhm_m2": 0.5897, "perfect_crystal's_ballistic_conductance_per_fOhm_m2": {"lower Ru": 1.71, "upper Mo": 1.27}, "percent_of_channels_reflected": {"lower Ru": 65.5, "upper Mo": 53.4}, "percent_that_must_reflect_for_want_of_a_channel_at_the_same_wavevector_of_this_cell": {"lower Ru": 28.0, "upper Mo": 3.0}, "change_in_the_resistance_on_every_other_k_point_percent": 0.7}, "LAK": {"specific_resistance_fOhm_m2": 1.15, "conductance_per_fOhm_m2": 0.5381, "perfect_crystal's_ballistic_conductance_per_fOhm_m2": {"lower Ru": 1.73, "upper Mo": 1.18}, "percent_of_channels_reflected": {"lower Ru": 68.9, "upper Mo": 54.5}, "percent_that_must_reflect_for_want_of_a_channel_at_the_same_wavevector_of_this_cell": {"lower Ru": 32.0, "upper Mo": 1.0}, "change_in_the_resistance_on_every_other_k_point_percent": 1.3}}, "range_across_methods_as_percent_of_their_mean": 12.9, "what_it_adds_to_a_via_of_10_by_10_nm_in_r²SCAN_ohm": 10.7, "specific_resistance_if_the_join_scattered_every_electron_at_random_from_r²SCAN's_leads_fOhm_m2": 0.698}, "adhesion": {"lower Ru | upper Mo": {"work_of_adhesion_J_m2": {"r²SCAN": 4.73, "PBEsol": 5.03, "RPBE": 4.03}, "work_functions_of_the_parted_faces_in_r²SCAN_eV": {"lower half": 5.02, "upper half": 3.99}}}, "with_copper_for_comparison": {"Cu(111) | Ru(0001)": {"specific_resistance_fOhm_m2": {"r²SCAN": 1.05, "PBEsol": 1.06, "LAK": 1.04}, "work_of_adhesion_J_m2": {"r²SCAN": 3.33, "PBEsol": 3.56, "RPBE": 2.57}}, "Cu(111) | Mo(001)": {"specific_resistance_fOhm_m2": {"r²SCAN": 0.816, "PBEsol": 0.803, "LAK": 0.829}, "work_of_adhesion_J_m2": {"r²SCAN": 3.32, "PBEsol": 3.56, "RPBE": 2.63}}}, "bonds_and_charges_in_r²SCAN": {"lower Ru | upper Mo": {"spacing_of_the_two_first_layers_A": 0.32, "their_ranges_of_heights_A": [0.15, 0.0], "pairs_of_the_two_materials": {"Ru-Mo": {"shortest_A": 2.46, "within_3.48_A": {"per_nm2": 61.9, "mean_A": 2.75}}}, "atoms_at_the_interface": {"lower Ru": {"Ru": {"atoms": 3, "mean_bader_charge_e": -0.37, "mean_hirshfeld_moment_muB": 0.01}}, "upper Mo": {"Mo": {"atoms": 2, "mean_bader_charge_e": 0.52, "mean_hirshfeld_moment_muB": 0.01}}}}, "the leads' deeper relaxed planes": {"lower Ru": {"Ru": {"atoms": 10, "mean_bader_charge_e": -0.03, "mean_hirshfeld_moment_muB": 0.0}}, "upper Mo": {"Mo": {"atoms": 9, "mean_bader_charge_e": 0.05, "mean_hirshfeld_moment_muB": -0.04}}}, "net_bader_charge_e_per_nm2": {"lower Ru": -4.8, "upper Mo": 4.8}}, "notes": ["The first layers of the lower Ru and the upper Mo interlock, with mean heights under 0.5 Å apart, so that interface has one mixed layer.", "r²SCAN found moments of up to 1.3 μB in the stack and 1.3 μB in the upper half, counting the slab's far faces. The other methods' single points lost them, so those moments may be an artefact of r²SCAN."], "structure": {"about": "The relaxed slab. Its first 10 atoms and its next 9 are perfect crystal, which the lower and the upper lead continue.", "cell_A": [[4.5699, 0.0, 0.0], [-2.2849, 6.7222, 0.0], [0.0, 0.0, 34.0]], "atoms_A": [["Ru", 0.004, 0.0, 8.649], ["Ru", 0.004, 2.689, 8.649], ["Ru", 0.004, 5.378, 8.649], ["Ru", 2.289, 1.344, 8.649], ["Ru", 2.289, 4.033, 8.649], ["Ru", -1.527, 5.378, 6.5], ["Ru", 0.758, 1.344, 6.5], ["Ru", 0.758, 4.033, 6.5], ["Ru", 3.043, 0.0, 6.5], ["Ru", 3.043, 2.689, 6.5], ["Mo", 0.363, 2.689, 21.908], ["Mo", 2.648, 4.93, 21.908], ["Mo", 2.648, 0.449, 21.908], ["Mo", 0.363, 4.93, 23.468], ["Mo", 0.363, 0.449, 23.468], ["Mo", 2.648, 2.689, 23.468], ["Mo", 2.648, 0.449, 25.028], ["Mo", 0.363, 2.689, 25.028], ["Mo", 2.648, 4.93, 25.028], ["Ru", 2.277, 6.709, 13.028], ["Ru", 0.002, 2.69, 12.841], ["Ru", -0.008, 5.393, 13.027], ["Ru", 2.275, 1.316, 12.921], ["Ru", 2.275, 4.063, 12.921], ["Ru", -1.525, 5.389, 10.807], ["Ru", 0.758, 1.328, 10.774], ["Ru", 0.758, 4.053, 10.774], ["Ru", 0.759, 6.713, 10.807], ["Ru", 3.037, 2.69, 10.767], ["Mo", -1.626, 5.285, 15.34], ["Mo", 2.943, 0.095, 15.342], ["Mo", 2.549, 2.691, 17.316], ["Mo", 0.426, 4.961, 17.319], ["Mo", 0.427, 0.418, 17.319], ["Mo", 2.658, 4.927, 18.783], ["Mo", 2.658, 0.452, 18.782], ["Mo", 0.339, 2.69, 18.77], ["Mo", 0.373, 0.452, 20.377], ["Mo", 2.652, 2.689, 20.377], ["Mo", 0.373, 4.927, 20.377], ["Ru", 0.764, 3.952, 15.069], ["Ru", 0.764, 1.428, 15.069], ["Ru", 3.078, 2.689, 14.916]]}, "run_times": ["r²SCAN relaxation of a bulk crystal, in our DFT code (2 atoms): 7 s on 8 vCPUs (AMD EPYC).", "r²SCAN relaxation of a bulk crystal, in our DFT code (1 atoms): 9 s on 16 vCPUs (AMD EPYC).", "r²SCAN relaxation of the bulk crystals on their common plane lattice, in our DFT code (1 atoms): 64 s on 16 vCPUs (AMD EPYC).", "search for the stack's forms with the learned potentials PET-MAD-XS and PET-MAD, 4 runs (43 to 46 atoms): 212 to 388 s each on 16 vCPUs (AMD EPYC, Intel Xeon).", "r²SCAN relaxation of the stack, in our DFT code, 6 runs (43 to 46 atoms): 189 to 282 s each on 16 vCPUs (AMD EPYC).", "r²SCAN single point of a strained bulk crystal, in our DFT code, 2 runs (1 to 2 atoms): 29 to 62 s each on 16 vCPUs (AMD EPYC).", "r²SCAN single point, in our DFT code, 4 runs (21 to 43 atoms): 308 to 1,589 s each on 16 vCPUs (AMD EPYC).", "r²SCAN relaxation of one of the parted halves, in our DFT code, 3 runs (21 to 25 atoms): 41 to 122 s each on 16 vCPUs (AMD EPYC, Intel Xeon).", "PBEsol relaxation of a bulk crystal, in our DFT code (2 atoms): 10 s on 8 vCPUs (AMD EPYC).", "PBEsol relaxation of a bulk crystal, in our DFT code (1 atoms): 12 s on 16 vCPUs (AMD EPYC).", "PBEsol single point, in our DFT code, 2 runs (21 to 25 atoms): 88 to 148 s each on 16 vCPUs (AMD EPYC).", "RPBE relaxation of a bulk crystal, in our DFT code (2 atoms): 7 s on 8 vCPUs (AMD EPYC).", "RPBE relaxation of a bulk crystal, in our DFT code (1 atoms): 11 s on 16 vCPUs (AMD EPYC).", "RPBE single point, in our DFT code, 2 runs (21 to 25 atoms): 143 to 239 s each on 16 vCPUs (AMD EPYC).", "PBEsol single point, in our DFT code (43 atoms): 13 s on one H200.", "RPBE single point, in our DFT code (43 atoms): 14 s on one H200.", "PBEsol single point of a strained bulk crystal, in our DFT code, 2 runs (1 to 2 atoms): 24 to 56 s each on 16 vCPUs (AMD EPYC).", "RPBE single point of a strained bulk crystal, in our DFT code, 2 runs (1 to 2 atoms): 26 to 55 s each on 16 vCPUs (AMD EPYC).", "r²SCAN transmission in our DFT code (89 atoms): 35 s on one H200.", "PBEsol transmission in our DFT code (89 atoms): 40 s on one H200.", "LAK transmission in our DFT code (89 atoms): 44 s on one H200."]}